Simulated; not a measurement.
{"material": "amorphous SiO₂/largely crystalline HfO₂ with an oxide layer of 75% Zr and 25% Nd", "family": "dipole layers between amorphous silica and largely crystalline hafnia", "design": {"dopant": "Zr", "codopant": "Nd", "share": 25}, "added_cations_1e14_per_cm2": {"Nd": 1.81, "Zr": 5.44}, "method": "Learned potentials made this structure. NEP89 quenched the two films, and PET-MAD relaxed them, and then, with every mass set to 25 u, melted the middle of the stack at 5000 K, held it at 3200 K for 4.5 ps, cooled it to 1400 K in 9 ps and then to 100 K, and relaxed it. r²SCAN in our DFT code at 500 eV (PAW, Γ point, dipole correction) then relaxed it for up to 12 steps, towards 0.12 eV/Å. Atoms tagged 0 stayed where the potentials put them, and those tagged 2 moved as one body. The undoped stacks' and crystalline oxides' values were calculated beforehand in our DFT code, with the same PAW files. A threshold shift is the vacuum step of a blank, which is the same stack with a layer of HfO₂, less this stack's. The learned potential is poor for open 4f shells, so it melted La in place of Nd, and only the DFT relaxation tells the two apart. There Nd is trivalent, with its 4f electrons held in the core, so their levels are left out of the gap.", "check_against_measurements": "This method missed its check: for six elements, differences between mean shifts were 0.32 V off, where 0.25 was allowed and predicting no change gives 0.44. That supports a large change's direction, and not its size. The other quantities are unchecked. No measured shift was compared for Nd. No measured shift was compared for Zr.", "limits": "There is no silicon channel, gate metal or fixed charge, and the layer was put at the interface by hand. The potentials have no explicit long-range electrostatics. PET-MAD's energies favour large dipoles more than r²SCAN's do, so it probably exaggerates differences between layers. The slab's free faces can set its gap. The melt's height is fixed by an assumed volume for each oxide, which the added thickness mostly repeats.", "note": "This is one small glass. Its step scatters from glass to glass by 0.6 to 1.2 V, depending on the layer, so only the mean of many is a prediction. A state's shares are as our DFT code divides it among the atoms, and another division would give other shares.", "caution": "Some of these results are doubtful; see the notes after them.", "zero_of_the_shifts": "The blank only adds HfO₂ to HfO₂, which should shift nothing, yet its vacuum step lies 0.26 ± 0.05 V from that of the stack with no layer, for an unknown cause. So the zero of these shifts is unsure by about that much, and those from the blank were mostly more negative than the measured ones. This layer's mean shift is negative from the blank and positive from the stack with no layer, so the calculation doesn't show which way it moves a threshold.", "threshold_shift_of_all_cells_V": {"mean": -0.208, "standard_error": 0.073, "cells": 128, "mean_from_the_stack_with_no_layer": 0.056}, "r2SCAN": {"vacuum_step_hafnia_less_silica_eV": -0.857, "slab_gap_eV": 4.189, "highest_filled_state_shares": {"Si": 0.0, "O": 0.95, "Hf": 0.05, "Zr": 0.0, "Nd": 0.0}, "lowest_empty_state_shares": {"Si": 0.01, "O": 0.33, "Hf": 0.14, "Zr": 0.52, "Nd": 0.0}, "threshold_shift_V": -1.225, "largest_force_left_eV_per_angstrom": 0.094, "dopants": {"Nd": {"effective_coordination_number": 5.74, "oxygen_bond_angstrom": 2.41, "share_of_its_oxygens_on_Si": 0.64, "share_of_its_oxygens_on_Hf": 0.36}, "Zr": {"effective_coordination_number": 5.05, "oxygen_bond_angstrom": 2.084, "share_of_its_oxygens_on_Si": 0.32, "share_of_its_oxygens_on_Hf": 0.64}}, "Si_O_Si_bridges": 42, "oxygens_on_one_Si": 12, "O_O_bonds": 0}, "structure_from_the_learned_potentials": {"cell_angstrom": [10.5, 10.5, 29.0], "elements": "Si Si Si O O Si O Si O O O O O Si O Si O Si O O O Si O O Si O O O O O Si Si Si O Si Si O Si O O O O Si O Si O O O O O Si Si O O O Si Si O O O Si O O Si O O O O O O O O Hf O O O Hf O O O O O O O O O O O Hf Hf O O O O Hf O Hf Hf Hf Hf Hf O O O O Hf O Hf O Hf Hf O O O O Hf O O Hf O Hf Hf Hf O O Hf Hf O Hf Hf O O O O Hf O O O O O O O O O O Zr O O Zr Zr O Zr O Nd O O O Nd O Zr O O O Zr O O O", "tags": "10000010011110101010001000001111110011000001101000111111111011110110100012221221221222211111122111212121121212221121112221122111221221211122122111111111111111111111111", "positions_angstrom": [[7.915, 5.509, 13.434], [4.351, 6.326, 8.638], [2.448, 8.462, 7.789], [2.838, 4.144, 5.949], [7.627, 9.33, 5.091], [5.653, 1.527, 7.538], [4.922, 0.957, 8.841], [7.677, 0.293, 5.786], [6.146, 0.677, 6.219], [0.424, 0.99, 11.735], [6.598, 4.644, 12.891], [4.131, 6.272, 10.226], [6.959, 8.22, 11.245], [7.079, 5.138, 5.891], [0.33, 8.99, 12.538], [1.261, 4.443, 6.199], [2.737, 4.18, 9.824], [0.442, 7.311, 6.14], [8.602, 6.403, 12.242], [1.574, 8.473, 6.406], [0.241, 3.421, 5.398], [9.214, 2.897, 5.714], [6.815, 0.087, 10.27], [8.537, 1.519, 5.055], [8.112, 7.9, 5.721], [5.745, 7.101, 8.48], [7.882, 7.853, 7.342], [10.353, 6.924, 7.591], [0.689, 3.006, 10.254], [9.578, 7.914, 10.179], [0.197, 7.208, 9.19], [8.255, 7.28, 10.932], [5.965, 3.257, 12.211], [0.558, 5.759, 9.919], [7.291, 6.694, 8.331], [4.309, 4.074, 6.628], [7.109, 9.662, 15.395], [1.613, 1.845, 11.066], [3.362, 9.729, 8.137], [4.557, 2.524, 6.94], [8.149, 4.062, 5.33], [8.451, 0.153, 7.204], [8.473, 1.536, 8.072], [7.829, 6.248, 9.765], [3.799, 0.034, 9.496], [7.405, 5.312, 7.483], [1.435, 8.26, 9.082], [3.285, 7.091, 7.703], [7.002, 2.208, 8.142], [9.685, 7.836, 5.287], [6.023, 9.582, 11.282], [7.906, 1.105, 10.833], [7.235, 2.376, 11.615], [4.723, 6.264, 18.493], [8.932, 1.392, 9.626], [10.15, 10.428, 12.633], [4.324, 6.112, 16.978], [2.566, 0.902, 10.12], [6.948, 8.165, 18.18], [4.376, 4.826, 8.062], [3.731, 4.842, 10.897], [5.028, 3.867, 11.035], [3.045, 5.244, 12.275], [1.192, 4.323, 9.408], [0.984, 4.418, 7.819], [4.513, 9.562, 10.622], [6.069, 10.192, 12.775], [9.368, 2.627, 7.312], [2.398, 2.492, 12.311], [7.318, 6.586, 5.157], [1.026, 5.926, 5.561], [5.529, 4.662, 5.702], [1.236, 9.892, 19.789], [3.86, 6.465, 22.123], [6.347, 1.218, 23.882], [3.86, 9.964, 22.124], [6.286, 2.891, 19.768], [6.389, 6.465, 21.925], [1.142, 6.461, 21.946], [5.596, 4.7, 20.318], [6.346, 4.716, 23.879], [3.548, 1.211, 23.942], [5.341, 1.181, 20.294], [8.787, 8.212, 23.945], [1.102, 4.711, 23.902], [6.347, 8.221, 23.875], [9.116, 2.958, 22.13], [7.433, 2.295, 15.02], [9.092, 8.27, 18.632], [3.781, 1.294, 17.785], [2.369, 1.225, 19.334], [0.054, 9.907, 18.146], [2.329, 8.241, 19.647], [6.389, 9.972, 21.921], [2.399, 6.462, 23.525], [6.975, 1.654, 18.084], [1.55, 6.403, 19.896], [0.621, 0.428, 15.797], [10.234, 1.209, 22.425], [9.027, 1.392, 18.634], [7.64, 9.963, 23.51], [5.029, 4.775, 16.245], [1.144, 9.963, 21.944], [4.847, 2.969, 18.243], [10.3, 8.324, 20.319], [2.398, 2.96, 23.525], [0.441, 2.485, 14.777], [10.231, 4.709, 22.428], [8.198, 6.304, 19.252], [7.64, 6.462, 23.512], [2.398, 9.962, 23.526], [9.116, 9.96, 22.128], [9.105, 7.69, 16.66], [10.394, 1.213, 20.284], [6.391, 2.961, 21.922], [9.348, 4.764, 18.491], [5.109, 7.27, 16.09], [9.047, 4.473, 13.93], [7.639, 2.959, 23.511], [3.547, 8.212, 23.941], [4.978, 4.714, 22.406], [6.126, 3.037, 16.584], [6.222, 6.539, 19.726], [1.144, 2.956, 21.943], [3.862, 2.963, 22.126], [1.812, 8.605, 13.87], [1.307, 3.005, 19.835], [2.431, 4.637, 19.619], [4.977, 8.216, 22.404], [4.979, 1.214, 22.405], [2.24, 1.305, 16.503], [1.103, 8.213, 23.902], [8.786, 4.709, 23.943], [7.887, 4.073, 17.062], [10.232, 8.212, 22.427], [10.467, 4.744, 20.304], [2.008, 0.184, 14.143], [0.031, 3.015, 18.301], [1.103, 1.214, 23.902], [8.789, 1.208, 23.944], [4.719, 1.722, 15.877], [9.117, 6.461, 22.133], [3.546, 4.713, 23.94], [9.449, 1.343, 16.646], [2.722, 6.271, 16.674], [3.279, 1.999, 14.335], [4.716, 10.134, 18.079], [8.272, 3.201, 19.542], [7.082, 7.854, 16.111], [0.731, 6.77, 16.291], [8.174, 10.085, 19.271], [6.111, 9.925, 19.46], [1.095, 6.621, 14.309], [1.064, 4.39, 13.315], [10.24, 4.963, 16.443], [5.372, 8.253, 20.333], [3.576, 7.923, 13.561], [4.458, 5.967, 14.021], [5.114, 2.425, 13.278], [9.324, 3.245, 15.648], [8.599, 0.223, 12.049], [1.056, 8.846, 15.759], [0.224, 6.582, 18.39], [7.433, 0.494, 14.062], [7.242, 6.507, 14.514], [2.885, 3.852, 14.605], [9.612, 0.182, 14.177]]}, "structure_after_r2SCAN": {"cell_angstrom": [10.5, 10.5, 29.0], "elements": "Si Si Si O O Si O Si O O O O O Si O Si O Si O O O Si O O Si O O O O O Si Si Si O Si Si O Si O O O O Si O Si O O O O O Si Si O O O Si Si O O O Si O O Si O O O O O O O O Hf O O O Hf O O O O O O O O O O O Hf Hf O O O O Hf O Hf Hf Hf Hf Hf O O O O Hf O Hf O Hf Hf O O O O Hf O O Hf O Hf Hf Hf O O Hf Hf O Hf Hf O O O O Hf O O O O O O O O O O Zr O O Zr Zr O Zr O Nd O O O Nd O Zr O O O Zr O O O", "tags": "10000010011110101010001000001111110011000001101000111111111011110110100012221221221222211111122111212121121212221121112221122111221221211122122111111111111111111111111", "positions_angstrom": [[8.073, 5.465, 13.392], [4.351, 6.326, 8.638], [2.448, 8.462, 7.789], [2.838, 4.144, 5.949], [7.627, 9.33, 5.091], [5.653, 1.527, 7.538], [4.959, 0.934, 8.84], [7.677, 0.293, 5.786], [6.146, 0.677, 6.219], [0.508, 0.987, 11.7], [6.727, 4.615, 12.874], [4.129, 6.295, 10.221], [6.983, 8.197, 11.248], [7.079, 5.138, 5.891], [0.487, 8.975, 12.498], [1.261, 4.443, 6.199], [2.766, 4.204, 9.866], [0.442, 7.311, 6.14], [8.684, 6.397, 12.198], [1.574, 8.473, 6.406], [0.241, 3.421, 5.398], [9.214, 2.897, 5.714], [6.891, 0.05, 10.262], [8.537, 1.519, 5.055], [8.112, 7.9, 5.721], [5.745, 7.101, 8.48], [7.882, 7.853, 7.342], [10.353, 6.924, 7.591], [0.732, 3.009, 10.233], [9.589, 7.932, 10.152], [0.21, 7.213, 9.184], [8.286, 7.278, 10.912], [6.074, 3.254, 12.151], [0.589, 5.773, 9.912], [7.291, 6.694, 8.331], [4.309, 4.074, 6.628], [7.362, 9.635, 15.337], [1.678, 1.876, 11.06], [3.362, 9.729, 8.137], [4.557, 2.524, 6.94], [8.149, 4.062, 5.33], [8.451, 0.153, 7.204], [8.473, 1.536, 8.072], [7.85, 6.244, 9.752], [3.83, 0.026, 9.497], [7.405, 5.312, 7.483], [1.445, 8.263, 9.08], [3.285, 7.091, 7.703], [7.002, 2.208, 8.142], [9.685, 7.836, 5.287], [6.073, 9.577, 11.286], [7.991, 1.058, 10.824], [7.338, 2.354, 11.579], [5.016, 6.305, 18.434], [8.986, 1.366, 9.6], [10.286, 10.402, 12.608], [4.568, 6.134, 16.935], [2.627, 0.927, 10.115], [7.227, 8.203, 18.122], [4.376, 4.826, 8.062], [3.817, 4.849, 10.904], [5.147, 3.899, 10.977], [3.224, 5.23, 12.324], [1.226, 4.338, 9.411], [0.984, 4.418, 7.819], [4.558, 9.572, 10.629], [6.171, 10.212, 12.767], [9.368, 2.627, 7.312], [2.461, 2.541, 12.296], [7.318, 6.586, 5.157], [1.026, 5.926, 5.561], [5.529, 4.662, 5.702], [1.526, 9.942, 19.721], [4.197, 6.52, 22.062], [6.684, 1.274, 23.821], [4.197, 10.02, 22.064], [6.57, 2.94, 19.712], [6.727, 6.521, 21.865], [1.48, 6.516, 21.886], [5.899, 4.749, 20.255], [6.683, 4.772, 23.819], [3.885, 1.267, 23.882], [5.656, 1.223, 20.24], [9.124, 8.268, 23.885], [1.439, 4.767, 23.842], [6.684, 8.277, 23.815], [9.454, 3.014, 22.07], [7.658, 2.294, 14.968], [9.379, 8.301, 18.551], [4.039, 1.323, 17.71], [2.646, 1.282, 19.267], [0.364, 9.94, 18.045], [2.614, 8.295, 19.575], [6.726, 10.027, 21.861], [2.736, 6.518, 23.465], [7.256, 1.682, 18.025], [1.817, 6.466, 19.824], [0.85, 0.383, 15.773], [10.571, 1.265, 22.365], [9.313, 1.432, 18.578], [7.977, 10.019, 23.449], [5.267, 4.797, 16.192], [1.481, 10.019, 21.884], [5.119, 2.984, 18.191], [10.598, 8.365, 20.241], [2.736, 3.016, 23.465], [0.697, 2.522, 14.723], [10.568, 4.765, 22.367], [8.473, 6.33, 19.176], [7.977, 6.518, 23.452], [2.736, 10.018, 23.466], [9.453, 10.016, 22.068], [9.356, 7.707, 16.591], [10.691, 1.254, 20.217], [6.728, 3.017, 21.862], [9.62, 4.79, 18.425], [5.335, 7.285, 16.027], [9.256, 4.458, 13.839], [7.976, 3.015, 23.451], [3.884, 8.268, 23.881], [5.315, 4.77, 22.346], [6.378, 3.051, 16.528], [6.51, 6.596, 19.668], [1.481, 3.012, 21.883], [4.199, 3.019, 22.066], [2.04, 8.598, 13.793], [1.592, 3.069, 19.771], [2.703, 4.701, 19.544], [5.314, 8.272, 22.343], [5.316, 1.27, 22.345], [2.488, 1.278, 16.423], [1.44, 8.269, 23.842], [9.123, 4.765, 23.883], [8.137, 4.082, 17.012], [10.57, 8.268, 22.367], [10.756, 4.799, 20.233], [2.194, 0.173, 14.074], [0.314, 3.054, 18.236], [1.44, 1.269, 23.842], [9.126, 1.264, 23.884], [4.946, 1.772, 15.811], [9.454, 6.517, 22.073], [3.883, 4.769, 23.88], [9.713, 1.369, 16.596], [2.967, 6.276, 16.641], [3.429, 2.018, 14.322], [4.989, 10.184, 18.011], [8.562, 3.235, 19.481], [7.314, 7.834, 16.066], [0.974, 6.788, 16.224], [8.478, 10.118, 19.195], [6.409, 9.983, 19.374], [1.291, 6.617, 14.245], [1.286, 4.415, 13.362], [10.478, 4.969, 16.36], [5.684, 8.317, 20.267], [3.79, 7.882, 13.539], [4.676, 5.905, 14.036], [5.219, 2.42, 13.206], [9.563, 3.248, 15.582], [8.711, 0.181, 12.035], [1.305, 8.829, 15.697], [0.484, 6.62, 18.314], [7.59, 0.495, 14.019], [7.415, 6.43, 14.506], [3.121, 3.892, 14.61], [9.796, 0.194, 14.153]]}, "notes_on_the_results": {"known_limit": "Where our DFT code holds a lanthanide's 4f shell in the core, it uses pslibrary's PAW files with an added f projector. That projector was set by agreement with VASP, so a repeat in VASP isn't wholly independent. "}, "run_times": ["melt and quench of 2 cells with the learned potential PET-MAD, 64 runs (167 atoms): 2,151 to 5,577 s each on 4 vCPUs (AMD EPYC, Intel Xeon).", "r²SCAN relaxation in our DFT code, 128 runs (167 atoms): 138 to 775 s each on 16 vCPUs (AMD EPYC, Intel Xeon).", "HSE06 single point in our DFT code, 4 runs (167 atoms): 468 to 963 s each on 16 vCPUs (AMD EPYC, Intel Xeon)."]}